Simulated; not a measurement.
{"formula": "C14H14IN3O3S", "space_group": "P-1", "property": "relaxed structure and formation energy", "method": {"name": "r²SCAN+rVV10", "program": "dft", "known_error": "On molecular and organic crystals with hydrogen in our tests, none with a Hubbard U, it put 14 formation energies 0.1 eV per atom below their measured enthalpies, and made volumes 5% too small, on average. Its competing phases and elements may have used any of our builds. Put on one zero, their energies agreed within 0.13 meV per atom in nine of ten, but about one magnetic run in fifty ended in another state."}, "notes": ["The values with spin–orbit coupling rest on a further run, with no atom moved. All the others leave it out.", "The hull is built from a list of measured and predicted phases of these elements, in the same method. Most of those were relaxed by a learned potential and then loosely by DFT, which in a few left the potential's cell as it was.", "The formation energy leaves out zero-point energy, which matters with so much hydrogen.", "The cohesive energy is relative to free atoms, and not to free molecules.", "An organic compound can lie far above the hull and still keep, since its bonds change only over high barriers.", "The groups are judged by their atoms' distances, and leave out bonds to metals.", "A label such as C1 counts that element's sites, in the structure's order.", "The formation energy is relative to graphite, H₂ molecules, O₂ molecules, N₂ molecules, orthorhombic S₈ and solid I₂.", "Our list of phases has no other structure of this formula, so none was compared.", "In a crystal of molecules, the gap in r²SCAN+rVV10 was typically 35 to 45% narrower than by G₀W₀ in our tests."], "values": {"formation_energy_eV_per_atom": -0.149, "energy_above_hull_meV_per_atom": 273, "cohesive_energy_eV_per_atom": 4.82, "band_gap_eV": 2.79, "gap_is_direct": true, "least_direct_gap_eV": 2.79, "density_g_per_cm3": 1.93, "volume_Å3_per_atom": 10.33, "magnetic_order": "none", "formation_energy_with_spin_orbit_eV_per_atom": -0.149, "band_gap_with_spin_orbit_eV": 2.78, "least_direct_gap_with_spin_orbit_eV": 2.78, "covalent_groups_of_non_metals_per_formula_unit": {"C14H14IN3O3S": 1}, "dimensions_of_bonding": 0, "is_polar": false, "nearest_neighbours_Å": {"C–H": 1.08, "C–O": 1.22, "C–N": 1.34, "C–C": 1.37, "O–S": 1.44, "N–I": 2.23}, "neighbours": {"C1, C2, C5, C8, C9 and C13": "1 H at 1.08 Å and 2 C at 1.37 to 1.42 Å (C–C–C 117 to 121°)", "C3": "1 O at 1.22 Å, 1 N at 1.38 Å and 1 C at 1.49 Å", "C4": "3 C (2 at 1.39 and 1 at 1.49 Å)", "C6": "2 C at 1.38 and 1.39 Å (123° apart) and 1 S at 1.76 Å", "C7 and C12": "1 H at 1.08 Å, 1 N at 1.34 Å and 1 C at 1.37 Å (N–C–C 122 to 123°)", "C10 and C14": "3 H at 1.09 Å and 1 N at 1.45 Å", "C11": "1 N at 1.34 Å and 2 C at 1.42 Å", "H1, H2, H3, H4, H5, H6, H7, H8, H9, H10, H11, H12, H13 and H14": "1 C at 1.08 to 1.09 Å", "O1": "1 C at 1.22 Å", "O2 and O3": "1 S at 1.44 to 1.45 Å", "N1": "1 C at 1.38 Å, 1 S at 1.64 Å (C–N–S 114°) and 1 I at 2.30 Å", "N2": "2 C at 1.34 Å (119° apart) and 1 I at 2.23 Å", "N3": "3 C (1 at 1.34 and 2 at 1.45 Å)", "S": "2 O at 1.44 and 1.45 Å (116° apart), 1 N at 1.64 Å and 1 C at 1.76 Å", "I": "2 N at 2.23 and 2.30 Å (178° apart)"}, "lowest_mixture_of_other_formulas": [{"formula": "C", "share_of_atoms": 0.37}, {"formula": "(NH4)2CO3·H2O", "space_group": "Pnma", "share_of_atoms": 0.315, "formation_energy_eV_per_atom": -0.855, "structure_is_from": "OQMD"}, {"formula": "NH4I", "space_group": "P4/nmm", "share_of_atoms": 0.167, "formation_energy_eV_per_atom": -0.499, "structure_is_from": "the Materials Project"}, {"formula": "(NH4)2S5", "space_group": "P2_1/c", "share_of_atoms": 0.069, "formation_energy_eV_per_atom": -0.3, "structure_is_from": "the Materials Project"}, {"formula": "(NH4)2S", "space_group": "Fm-3m", "share_of_atoms": 0.051, "formation_energy_eV_per_atom": -0.377, "structure_is_from": "OQMD"}, {"formula": "H2O", "space_group": "R-3", "share_of_atoms": 0.028, "formation_energy_eV_per_atom": -1.067, "structure_is_from": "the Materials Project"}], "energy_above_that_mixture_meV_per_atom": 273}, "structure": {"cell": {"a": 7.672, "b": 7.934, "c": 12.562, "alpha": 77.8, "beta": 88.14, "gamma": 84.48}, "sites": [["C", "2i", 0.0272, 0.4159, 0.3072], ["C", "2i", 0.0565, 0.2808, 0.3971], ["C", "2i", 0.0963, 0.7244, 0.2145], ["C", "2i", 0.1066, 0.5667, 0.3037], ["C", "2i", 0.1627, 0.2973, 0.4817], ["C", "2i", 0.2119, 0.581, 0.3884], ["C", "2i", 0.2222, 0.4825, 0.0115], ["C", "2i", 0.2322, 0.6381, 0.9404], ["C", "2i", 0.2423, 0.4489, 0.479], ["C", "2i", 0.2495, 0.9543, 0.7871], ["C", "2i", 0.332, 0.6452, 0.8429], ["C", "2i", 0.3956, 0.3354, 0.9002], ["C", "2i", 0.4143, 0.4855, 0.8251], ["C", "2i", 0.4443, 0.795, 0.6695], ["H", "2i", -0.002, 0.1606, 0.4022], ["H", "2i", 0.0544, 0.5946, 0.7594], ["H", "2i", 0.109, 0.9558, 0.7734], ["H", "2i", 0.1456, 0.4749, 0.0859], ["H", "2i", 0.1611, 0.7511, 0.9614], ["H", "2i", 0.185, 0.1896, 0.5505], ["H", "2i", 0.3021, 0.0626, 0.7319], ["H", "2i", 0.2659, 0.971, 0.8701], ["H", "2i", 0.3254, 0.4595, 0.5449], ["H", "2i", 0.3885, 0.7165, 0.6196], ["H", "2i", 0.4424, 0.927, 0.6228], ["H", "2i", 0.456, 0.2121, 0.8871], ["H", "2i", 0.4192, 0.2542, 0.3131], ["H", "2i", 0.4889, 0.4773, 0.7517], ["O", "2i", 0.0087, 0.7438, 0.1327], ["O", "2i", 0.2233, 0.8958, 0.4289], ["O", "2i", 0.4823, 0.769, 0.3448], ["N", "2i", 0.2005, 0.8442, 0.2366], ["N", "2i", 0.3028, 0.333, 0.9931], ["N", "2i", 0.3443, 0.7943, 0.7698], ["S", "2i", 0.2935, 0.7865, 0.3565], ["I", "2i", 0.2559, 0.09, 0.1118]], "relaxed_in": "r²SCAN+rVV10", "before_relaxation": {"source": "a measured one from the Crystallography Open Database", "space_group": "P-1", "cell": {"a": 7.724, "b": 8.116, "c": 12.862, "alpha": 76.08, "beta": 88.16, "gamma": 83.35}, "sites": [["C", "2i", 0.0351, 0.4205, 0.3083], ["C", "2i", 0.0656, 0.2875, 0.3987], ["C", "2i", 0.1009, 0.7258, 0.2128], ["C", "2i", 0.1112, 0.5693, 0.303], ["C", "2i", 0.1685, 0.3026, 0.4821], ["C", "2i", 0.2135, 0.582, 0.3866], ["C", "2i", 0.2256, 0.479, 0.0117], ["C", "2i", 0.2373, 0.633, 0.9415], ["C", "2i", 0.2446, 0.4513, 0.4775], ["C", "2i", 0.2545, 0.9493, 0.7871], ["C", "2i", 0.3315, 0.6411, 0.8438], ["C", "2i", 0.3879, 0.3335, 0.9014], ["C", "2i", 0.4071, 0.4815, 0.8269], ["C", "2i", 0.4408, 0.793, 0.6716], ["H", "2i", 0.0163, 0.1865, 0.4037], ["H", "2i", 0.0342, 0.5898, 0.7472], ["H", "2i", 0.1312, 0.9419, 0.7913], ["H", "2i", 0.1633, 0.4773, 0.075], ["H", "2i", 0.1838, 0.7327, 0.9575], ["H", "2i", 0.1866, 0.2118, 0.5419], ["H", "2i", 0.2793, 0.0406, 0.7276], ["H", "2i", 0.2933, 0.971, 0.8522], ["H", "2i", 0.3133, 0.4623, 0.533], ["H", "2i", 0.3887, 0.7259, 0.6317], ["H", "2i", 0.4367, 0.9088, 0.6303], ["H", "2i", 0.4381, 0.231, 0.8877], ["H", "2i", 0.44, 0.253, 0.313], ["H", "2i", 0.4701, 0.4779, 0.7645], ["O", "2i", 0.0179, 0.7451, 0.1311], ["O", "2i", 0.219, 0.8905, 0.4223], ["O", "2i", 0.478, 0.767, 0.3426], ["N", "2i", 0.1996, 0.8447, 0.2348], ["N", "2i", 0.2994, 0.3292, 0.9941], ["N", "2i", 0.3451, 0.7887, 0.7721], ["S", "2i", 0.291, 0.7848, 0.3529], ["I", "2i", 0.2527, 0.089, 0.1113]]}}, "measured": ["Measured at 150 K: a = 7.724 Å, b = 8.116 Å, c = 12.862 Å, α = 76.08°, β = 88.16° and γ = 83.35° (Makhotkina et al., Crystal Growth & Design, 2015; COD 4513246). The relaxed volume is 4.3% smaller. In the measured cell, the relaxed fractional coordinates put every atom but H within 0.12 Å of its measured place, and every H within 0.31 Å. A measured place of H is often rough, above all where it was found with X-rays, which hardly see H and put it too near the atom that it is bonded to."], "notes_on_the_results": {"notes": ["DFT reaches this structure both by itself and after a learned potential has taken the relaxation's first steps. No distortion of lower symmetry was looked for, except any that an order of spins or orbitals brings, so the crystal may be unstable against one.", "The strongest bonds, judged by their lengths, form separate C₁₄H₁₄O₃N₃SI groups, and the shortest contact between those is H–O at 2.29 Å. Between atoms other than H it is O–N at 3.08 Å.", "No moments survive from a start with parallel spins.", "The band gap is direct, at the zone-boundary point k = (0.5, 0, 0). The conduction bands are as low at the zone-boundary point k = (0.5, 0, 0.5), to within 0.01 eV. Here k is in the reciprocal axes of the conventional cell."]}, "run_times": {"relaxation_and_ground_state": ["The learned potential PET-MAD, first guess at the structure, which DFT may not use (72 atoms): 64 s on 4 vCPUs (Intel Xeon).", "r²SCAN+rVV10 single point, 3 runs (72 atoms): from 11 s (12 k-points) to 20 s (18 k-points, spin-polarised) on 16 vCPUs, summing to 43 s.", "r²SCAN+rVV10 relaxation, 5 runs (72 atoms): from 32 s (12 k-points, 6 steps) to 70 s (12 k-points, 12 steps) on 16 vCPUs, summing to 3.9 min.", "r²SCAN+rVV10 single point with band energies, 3 runs (72 atoms, 18 k-points): from 22 s (bands at 15 k-points) to 39 s (bands at 86 k-points) on 16 vCPUs, summing to 88 s.", "r²SCAN+rVV10+SOC single point with band energies (72 atoms, 12 k-points, bands at 13 k-points): 52 s on 16 vCPUs (Intel Xeon).", "Together these used 1.9 vCPU-hours."]}}